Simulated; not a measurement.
{"material": "LaC₂ on c-BN(110)", "family": "contacts to nitride semiconductors", "design": {"semiconductor": "c-BN", "face": "(110)", "contact": "LaC2"}, "name": "LaC₂ on c-BN(110)", "semiconductor": "c-BN", "semiconductor_face": "(110)", "contact": "LaC2", "contact_structure": "relaxed from COD 4124622", "contact_space_group": "I4/mmm", "spin": "none, so any magnetic order is left out", "terminating_element": null, "segregated_element": null, "method": "Periodic cells of alternating semiconductor and contact, each with two interfaces and its own orientation of the contact, which takes the strain. The learned potential PET-MAD chose each cell's endings and arrangement. Our DFT code then relaxed all but the semiconductor's middle in r²SCAN (PAW, 480 eV). A barrier joins r²SCAN's Fermi level to the bulk's HSE06 band edges through the electrostatic potential in that middle, with spin–orbit coupling in the valence edge. It and the interface energy are means of the cell's two interfaces. The interface energy is against the bulk semiconductor and the strained contact, whose strain energy is the learned potential's, at the chemical potentials given, which are in the middle of any range that is left free, and against the pure element for any added atoms. That with no reservoir has each cell at the potentials that favour it least, of those that the two crystals allow. A relaxation has settled once its forces are under 0.12 eV/Å and the next step promises under 0.03 eV, or once they are under 0.35 eV/Å and two steps have gained under 0.03 eV.", "check_against_measurements": {"summary": "This method failed its comparison with measurements on such contacts. Against published electron barriers of 13 contacts on GaN and AlN, it was 1.16 eV off (root mean square), though studies of n-type and p-type layers differ by more than that among themselves. Within one study, the difference between two contacts was 1.00 eV off, which is worse than the 0.42 eV of predicting none. AlGaN₂, BN, most compounds and interface energies are unchecked. That comparison came before the search was made to favour stoichiometric faces, and a rerun of most of its cases was still worse than predicting none. The calculated gaps of GaN and AlN are 3.15 and 5.61 eV, against a measured 3.43 (Liu et al., MRS Proceedings) and 6.02 (Physical Review B 82, 075208, 2010). So these values are this method's, and aren't known to be a real contact's.", "properties": {}}, "notes": ["with one cell, the barrier is that of the arrangement found, and another search could give a different one", "every interface is clean and at 0 K; the search lets the outer 3 to 4 Å of each crystal mix, which for a reactive metal can take up most or all of the contact, as that may be only 11 Å thick", "the search is short and can miss the lowest arrangement, and the barriers have no image lowering or band bending", "the k-mesh is shifted to leave out the zone's centre, so states at a band's very edge aren't sampled; a negative barrier means that the Fermi level lies in the band, and its size is rough", "VASP supplied the band edges' small steps from the k-mesh to the true extrema, and the spin–orbit shift", "in choosing the cells, any more or less N than a stoichiometric face has was priced at whichever end of the semiconductor's range of chemical potentials favours it least"], "caution": "Some of these results are doubtful; see the notes after them.", "electron_barrier_eV": 1.97, "hole_barrier_eV": 3.81, "hse06_band_gap_eV": 5.78, "interface_energy_J_per_m2": 2.55, "interface_energy_with_no_reservoir_J_per_m2": 2.86, "values_are": "means over the cells", "cells_without_a_result": 0, "barrier_standard_error_eV": 0.27, "barrier_standard_error_is": "from the 0.27 eV by which such a contact's cells usually scatter", "chemical_potentials_against_the_elements_eV": {"B": -1.32, "N": -1.32, "La": -0.6, "C": -0.3}, "cells": [{"contact_face": "(101)", "contact_strains_percent": [3.1, -1.6], "area_angstrom2": 46.2, "formula": "C24B80La15N80", "electron_barrier_eV": 1.97, "hole_barrier_eV": 3.81, "interface_energy_J_per_m2": 2.55, "k_mesh": [6, 4, 1], "largest_force_eV_per_angstrom": 0.249, "relaxation_settled": false, "thickest_mixed_layer_angstrom": 0.0, "contact_atoms": 39, "contact_atoms_over_3.6_angstrom_from_the_semiconductors": 27, "structure_from_the_learned_potential": {"lattice_angstrom": [[2.555, 3.613, 0.0], [-7.665, 7.227, 0.0], [2.067, -1.433, 36.87]], "species": ["C", "C", "C", "C", "C", "C", "La", "La", "La", "N", "N", "N", "N", "N", "B", "B", "B", "B", "B", "N", "N", "N", "N", "N", "B", "B", "B", "B", "B", "N", "N", "N", "N", "N", "B", "B", "B", "B", "B", "N", "N", "N", "N", "B", "N", "B", "B", "B", "B", "N", "N", "N", "N", "N", "B", "B", "B", "B", "B", "N", "N", "N", "N", "N", "B", "B", "B", "B", "B", "N", "N", "N", "N", "N", "B", "B", "B", "B", "B", "N", "N", "N", "N", "N", "B", "B", "B", "B", "B", "N", "N", "N", "N", "N", "B", "B", "B", "B", "B", "N", "N", "N", "N", "N", "B", "B", "B", "B", "B", "N", "N", "N", "N", "N", "B", "B", "B", "B", "B", "B", "B", "B", "B", "B", "N", "N", "N", "N", "N", "B", "B", "B", "B", "N", "B", "N", "N", "N", "N", "B", "B", "B", "B", "B", "N", "N", "N", "N", "N", "B", "B", "B", "B", "B", "N", "N", "N", "N", "N", "B", "B", "B", "B", "B", "N", "N", "N", "N", "N", "La", "La", "La", "C", "C", "C", "C", "C", "C", "La", "La", "La", "C", "C", "C", "C", "C", "C", "La", "La", "La", "C", "C", "C", "C", "C", "C", "La", "La", "La"], "cartesian_positions_angstrom": [[-3.44, 8.987, -13.857], [-0.021, 1.792, -13.748], [-1.742, 5.376, -13.744], [-4.994, 5.911, -13.166], [0.996, 2.327, -13.08], [-0.761, 5.915, -13.035], [-3.095, 7.031, -12.089], [-7.172, 6.975, -12.088], [-1.296, 3.352, -12.004], [-5.102, 6.218, -9.653], [-2.531, 2.605, -9.628], [-0.02, 2.595, -9.624], [-5.11, 9.837, -9.615], [-2.554, 6.218, -9.61], [-3.822, 9.151, -9.366], [1.271, 1.937, -9.366], [-1.263, 5.557, -9.355], [-3.835, 5.54, -9.354], [-1.277, 1.915, -9.311], [-6.39, 8.067, -8.351], [-1.27, 4.459, -8.34], [-3.828, 8.071, -8.344], [-3.832, 4.45, -8.347], [1.274, 4.437, -8.32], [-5.104, 7.199, -8.31], [-7.666, 7.195, -8.294], [-2.55, 3.588, -8.299], [-2.557, 7.2, -8.281], [-0.0, 3.581, -8.293], [-5.115, 6.3, -7.042], [-5.114, 9.914, -7.037], [-2.553, 2.692, -7.033], [-2.553, 6.296, -7.029], [-0.005, 2.686, -7.035], [-6.389, 9.02, -6.98], [-1.274, 5.41, -6.977], [-3.838, 9.022, -6.986], [-3.834, 5.406, -6.978], [-1.279, 1.792, -6.974], [-1.278, 4.504, -5.753], [-6.391, 8.116, -5.754], [-3.832, 4.505, -5.749], [-3.832, 8.114, -5.76], [-5.113, 7.22, -5.731], [1.278, 4.507, -5.747], [-2.551, 7.22, -5.726], [-2.556, 3.607, -5.723], [-0.0, -0.006, -5.733], [0.002, 3.606, -5.722], [-0.0, 2.704, -4.472], [-2.553, 2.703, -4.475], [-5.108, 6.321, -4.475], [-5.11, 9.93, -4.482], [-2.553, 6.318, -4.475], [-1.275, 5.421, -4.456], [-3.828, 9.031, -4.461], [1.276, 1.806, -4.459], [-3.831, 5.422, -4.454], [-1.275, 1.808, -4.45], [-3.832, 8.13, -3.194], [-1.278, 4.517, -3.194], [-3.832, 4.517, -3.194], [-6.387, 8.13, -3.194], [1.278, 4.517, -3.194], [-5.11, 7.227, -3.194], [-2.555, 3.613, -3.194], [-2.555, 7.227, -3.194], [-7.665, 7.227, -3.194], [0.0, 3.613, -3.194], [-5.11, 6.323, -1.916], [-2.555, 2.71, -1.916], [-2.555, 6.323, -1.916], [-5.11, 9.936, -1.916], [0.0, 2.71, -1.916], [-3.832, 9.033, -1.916], [-1.278, 5.42, -1.916], [-3.832, 5.42, -1.916], [-6.387, 9.033, -1.916], [-1.278, 1.807, -1.916], [-3.832, 8.13, -0.639], [-1.278, 4.517, -0.639], [-3.832, 4.517, -0.639], [-6.387, 8.13, -0.639], [1.278, 4.517, -0.639], [-5.11, 7.227, -0.639], [-2.555, 3.613, -0.639], [-2.555, 7.227, -0.639], [-7.665, 7.227, -0.639], [0.0, 3.613, -0.639], [-5.11, 6.323, 0.639], [-2.555, 2.71, 0.639], [-2.555, 6.323, 0.639], [-5.11, 9.936, 0.639], [0.0, 2.71, 0.639], [-3.832, 9.033, 0.639], [-1.278, 5.42, 0.639], [-3.832, 5.42, 0.639], [-6.387, 9.033, 0.639], [-1.278, 1.807, 0.639], [-3.832, 8.13, 1.916], [-1.278, 4.517, 1.916], [-3.832, 4.517, 1.916], [-6.387, 8.13, 1.916], [1.278, 4.517, 1.916], [-5.11, 7.227, 1.916], [-2.555, 3.613, 1.916], [-2.555, 7.227, 1.916], [-7.665, 7.227, 1.916], [0.0, 3.613, 1.916], [-5.11, 6.323, 3.194], [-2.555, 2.71, 3.194], [-2.555, 6.323, 3.194], [-5.11, 9.936, 3.194], [0.0, 2.71, 3.194], [-3.832, 9.033, 3.194], [-1.278, 5.42, 3.194], [-3.832, 5.42, 3.194], [-6.387, 9.033, 3.194], [-1.278, 1.807, 3.194], [0.005, -0.004, 4.457], [-2.555, 3.61, 4.454], [-5.107, 7.23, 4.455], [-2.554, 7.226, 4.457], [0.003, 3.613, 4.457], [-1.28, 4.51, 4.476], [-3.832, 4.51, 4.474], [-6.388, 8.125, 4.472], [1.283, 4.51, 4.477], [-3.83, 8.128, 4.478], [-1.278, 5.413, 5.73], [-3.83, 5.414, 5.724], [-1.274, 1.8, 5.731], [1.284, 1.8, 5.724], [-5.108, 6.311, 5.749], [-3.83, 9.028, 5.732], [-5.105, 9.923, 5.75], [-2.555, 6.312, 5.753], [0.004, 2.695, 5.752], [-2.555, 2.696, 5.75], [-5.101, 7.212, 6.977], [-2.552, 3.598, 6.976], [-2.55, 7.218, 6.979], [0.005, -0.012, 6.976], [-0.001, 3.598, 6.98], [-3.824, 4.496, 7.035], [-6.377, 8.102, 7.024], [-1.279, 4.49, 7.03], [1.278, 4.489, 7.042], [-3.831, 8.109, 7.04], [1.285, 1.771, 8.287], [-3.827, 5.395, 8.291], [-1.274, 5.391, 8.29], [-1.276, 1.774, 8.306], [-3.822, 9.009, 8.304], [-5.103, 6.262, 8.336], [-2.548, 2.652, 8.341], [-2.552, 6.263, 8.339], [0.001, 2.64, 8.339], [-5.1, 9.878, 8.343], [-5.097, 7.351, 9.35], [-2.545, 3.751, 9.355], [0.004, 3.727, 9.355], [-2.554, 7.348, 9.353], [0.006, 0.123, 9.37], [-6.377, 8.026, 9.602], [-1.266, 4.42, 9.61], [-3.83, 4.409, 9.631], [-3.825, 8.024, 9.646], [1.279, 4.394, 9.667], [-0.363, 5.515, 11.926], [-4.652, 5.534, 11.928], [-6.346, 9.23, 11.959], [-2.644, 6.627, 12.926], [-0.937, 3.036, 12.958], [-6.897, 6.682, 12.952], [-1.654, 7.196, 13.61], [-5.907, 7.231, 13.639], [0.038, 3.603, 13.667], [-0.521, 1.07, 14.939], [-2.224, 4.667, 14.92], [-3.919, 8.283, 14.929], [-6.176, 9.356, 16.374], [-0.228, 5.748, 16.379], [-4.473, 5.744, 16.364], [-5.225, 9.928, 17.004], [-1.828, 2.699, 17.017], [-3.529, 6.317, 17.006], [0.198, 3.778, 18.364], [-4.071, 3.783, 18.358], [-5.772, 7.395, 18.356], [-0.339, 1.243, 19.727], [-2.058, 4.857, 19.713], [-3.774, 8.478, 19.711], [0.605, 1.814, 20.374], [-1.097, 5.413, 20.346], [-5.383, 5.445, 20.343], [-1.658, 2.894, 21.79], [-3.364, 6.511, 21.763], [-5.049, 10.124, 21.817]]}, "structure_relaxed_in_r2scan": {"lattice_angstrom": [[2.555, 3.613, 0.0], [-7.665, 7.227, 0.0], [2.062, -1.4, 36.685]], "species": ["C", "C", "C", "C", "C", "C", "La", "La", "La", "N", "N", "N", "N", "N", "B", "B", "B", "B", "B", "N", "N", "N", "N", "N", "B", "B", "B", "B", "B", "N", "N", "N", "N", "N", "B", "B", "B", "B", "B", "N", "N", "N", "N", "B", "N", "B", "B", "B", "B", "N", "N", "N", "N", "N", "B", "B", "B", "B", "B", "N", "N", "N", "N", "N", "B", "B", "B", "B", "B", "N", "N", "N", "N", "N", "B", "B", "B", "B", "B", "N", "N", "N", "N", "N", "B", "B", "B", "B", "B", "N", "N", "N", "N", "N", "B", "B", "B", "B", "B", "N", "N", "N", "N", "N", "B", "B", "B", "B", "B", "N", "N", "N", "N", "N", "B", "B", "B", "B", "B", "B", "B", "B", "B", "B", "N", "N", "N", "N", "N", "B", "B", "B", "B", "N", "B", "N", "N", "N", "N", "B", "B", "B", "B", "B", "N", "N", "N", "N", "N", "B", "B", "B", "B", "B", "N", "N", "N", "N", "N", "B", "B", "B", "B", "B", "N", "N", "N", "N", "N", "La", "La", "La", "C", "C", "C", "C", "C", "C", "La", "La", "La", "C", "C", "C", "C", "C", "C", "La", "La", "La", "C", "C", "C", "C", "C", "C", "La", "La", "La"], "cartesian_positions_angstrom": [[-3.477, 9.289, -13.752], [-0.022, 2.114, -13.629], [-1.725, 5.705, -13.618], [-5.042, 6.258, -13.143], [0.998, 2.638, -13.016], [-0.751, 6.274, -12.979], [-3.201, 7.33, -11.83], [-7.256, 7.244, -11.779], [-1.31, 3.645, -11.762], [-5.09, 6.281, -9.624], [-2.553, 2.674, -9.579], [-0.009, 2.65, -9.594], [-5.128, 9.949, -9.523], [-2.549, 6.263, -9.569], [-3.854, 9.097, -9.616], [1.278, 2.031, -9.336], [-1.261, 5.629, -9.326], [-3.849, 5.597, -9.363], [-1.278, 1.859, -9.503], [-6.381, 8.131, -8.323], [-1.274, 4.509, -8.319], [-3.836, 8.128, -8.319], [-3.834, 4.514, -8.311], [1.268, 4.513, -8.29], [-5.096, 7.236, -8.361], [-7.667, 7.248, -8.312], [-2.556, 3.623, -8.329], [-2.57, 7.265, -8.31], [0.011, 3.613, -8.323], [-5.105, 6.328, -7.038], [-5.103, 9.947, -7.01], [-2.557, 2.722, -7.024], [-2.557, 6.326, -7.021], [-0.0, 2.706, -7.023], [-6.374, 9.044, -7.004], [-1.274, 5.435, -6.992], [-3.83, 9.04, -7.036], [-3.84, 5.432, -7.003], [-1.283, 1.81, -7.015], [-1.276, 4.515, -5.744], [-6.383, 8.128, -5.747], [-3.83, 4.516, -5.746], [-3.832, 8.128, -5.748], [-5.108, 7.224, -5.756], [1.274, 4.518, -5.741], [-2.557, 7.23, -5.742], [-2.554, 3.615, -5.747], [0.001, 0.001, -5.743], [0.004, 3.61, -5.75], [-0.002, 2.711, -4.471], [-2.552, 2.715, -4.47], [-5.109, 6.322, -4.472], [-5.112, 9.938, -4.466], [-2.553, 6.32, -4.467], [-1.272, 5.423, -4.466], [-3.834, 9.035, -4.472], [1.278, 1.807, -4.469], [-3.834, 5.42, -4.468], [-1.278, 1.807, -4.468], [-3.832, 8.13, -3.194], [-1.278, 4.517, -3.194], [-3.832, 4.517, -3.194], [-6.387, 8.13, -3.194], [1.278, 4.517, -3.194], [-5.11, 7.227, -3.194], [-2.555, 3.613, -3.194], [-2.555, 7.227, -3.194], [-7.665, 7.227, -3.194], [0.0, 3.613, -3.194], [-5.11, 6.323, -1.916], [-2.555, 2.71, -1.916], [-2.555, 6.323, -1.916], [-5.11, 9.936, -1.916], [0.0, 2.71, -1.916], [-3.832, 9.033, -1.916], [-1.278, 5.42, -1.916], [-3.832, 5.42, -1.916], [-6.387, 9.033, -1.916], [-1.278, 1.807, -1.916], [-3.832, 8.13, -0.639], [-1.278, 4.517, -0.639], [-3.832, 4.517, -0.639], [-6.387, 8.13, -0.639], [1.278, 4.517, -0.639], [-5.11, 7.227, -0.639], [-2.555, 3.613, -0.639], [-2.555, 7.227, -0.639], [-7.665, 7.227, -0.639], [0.0, 3.613, -0.639], [-5.11, 6.323, 0.639], [-2.555, 2.71, 0.639], [-2.555, 6.323, 0.639], [-5.11, 9.936, 0.639], [0.0, 2.71, 0.639], [-3.832, 9.033, 0.639], [-1.278, 5.42, 0.639], [-3.832, 5.42, 0.639], [-6.387, 9.033, 0.639], [-1.278, 1.807, 0.639], [-3.832, 8.13, 1.916], [-1.278, 4.517, 1.916], [-3.832, 4.517, 1.916], [-6.387, 8.13, 1.916], [1.278, 4.517, 1.916], [-5.11, 7.227, 1.916], [-2.555, 3.613, 1.916], [-2.555, 7.227, 1.916], [-7.665, 7.227, 1.916], [0.0, 3.613, 1.916], [-5.11, 6.323, 3.194], [-2.555, 2.71, 3.194], [-2.555, 6.323, 3.194], [-5.11, 9.936, 3.194], [0.0, 2.71, 3.194], [-3.832, 9.033, 3.194], [-1.278, 5.42, 3.194], [-3.832, 5.42, 3.194], [-6.387, 9.033, 3.194], [-1.278, 1.807, 3.194], [0.002, -0.001, 4.468], [-2.553, 3.614, 4.467], [-5.111, 7.227, 4.467], [-2.556, 7.227, 4.469], [-0.001, 3.613, 4.469], [-1.277, 4.519, 4.468], [-3.832, 4.515, 4.47], [-6.386, 8.13, 4.468], [1.278, 4.512, 4.47], [-3.834, 8.129, 4.471], [-1.278, 5.426, 5.741], [-3.831, 5.42, 5.746], [-1.275, 1.802, 5.748], [1.278, 1.81, 5.742], [-5.11, 6.321, 5.748], [-3.834, 9.032, 5.75], [-5.107, 9.938, 5.746], [-2.558, 6.327, 5.747], [-0.002, 2.71, 5.748], [-2.551, 2.71, 5.748], [-5.112, 7.241, 7.001], [-2.548, 3.631, 6.996], [-2.56, 7.23, 7.028], [0.003, 0.007, 7.017], [-0.002, 3.62, 7.021], [-3.836, 4.519, 7.024], [-6.388, 8.14, 7.014], [-1.273, 4.532, 7.012], [1.278, 4.519, 7.035], [-3.832, 8.135, 7.034], [1.275, 1.839, 8.307], [-3.825, 5.432, 8.32], [-1.284, 5.451, 8.311], [-1.266, 1.805, 8.347], [-3.841, 9.042, 8.348], [-5.113, 6.316, 8.329], [-2.547, 2.713, 8.317], [-2.561, 6.326, 8.309], [-0.007, 2.706, 8.312], [-5.104, 9.944, 8.311], [-5.113, 7.441, 9.35], [-2.547, 3.851, 9.312], [-0.011, 3.731, 9.488], [-2.564, 7.295, 9.537], [0.002, 0.154, 9.45], [-6.382, 8.127, 9.547], [-1.283, 4.516, 9.549], [-3.828, 4.464, 9.593], [-3.84, 8.079, 9.63], [1.271, 4.461, 9.63], [-0.45, 5.792, 11.711], [-4.459, 5.882, 11.708], [-6.36, 9.607, 11.652], [-2.615, 6.97, 12.962], [-1.008, 3.338, 12.912], [-6.87, 7.04, 12.816], [-1.662, 7.576, 13.611], [-5.906, 7.565, 13.502], [-0.032, 3.919, 13.568], [-0.571, 1.402, 14.862], [-2.233, 5.009, 14.929], [-3.918, 8.624, 14.888], [-6.21, 9.689, 16.253], [-0.225, 6.075, 16.319], [-4.498, 6.116, 16.28], [-5.258, 10.253, 16.902], [-1.82, 3.032, 16.953], [-3.538, 6.658, 16.942], [0.192, 4.117, 18.299], [-4.082, 4.131, 18.283], [-5.798, 7.731, 18.267], [-0.347, 1.595, 19.654], [-2.062, 5.203, 19.649], [-3.802, 8.821, 19.614], [0.605, 2.155, 20.314], [-1.097, 5.762, 20.284], [-5.404, 5.77, 20.268], [-1.656, 3.228, 21.696], [-3.402, 6.844, 21.636], [-5.059, 10.481, 21.696]]}}], "notes_on_the_results": {"notes": ["the relaxation of cell 1 stopped before it had settled, so those values aren't a fully relaxed interface's", "the search could add or remove atoms at the chemical potentials given, as if from a reservoir, and the interface energy includes what that gained; had the two crystals been their only source, with pure elements left over, the same cells would give 2.86 J/m², or less if those elements reacted in turn"]}, "run_times": ["structure search with the learned potential PET-MAD, 2 runs (138 to 199 atoms): 744 to 803 s each on 16 vCPUs (AMD EPYC).", "r²SCAN relaxation in our DFT code (199 atoms): 625 s on 16 vCPUs (AMD EPYC).", "r²SCAN single point in our DFT code (199 atoms): 469 s on 16 vCPUs (AMD EPYC)."]}